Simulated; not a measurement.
{"material": "amorphous SiO₂/largely crystalline HfO₂ with an oxide layer of 50% Po and 50% Th", "family": "dipole layers between amorphous silica and largely crystalline hafnia", "design": {"dopant": "Th", "codopant": "Po", "share": 50}, "added_cations_1e14_per_cm2": {"Po": 3.63, "Th": 3.63}, "method": "Learned potentials made this structure. NEP89 quenched the two films, and PET-MAD relaxed them, and then, with every mass set to 25 u, melted the middle of the stack at 5000 K, held it at 3200 K for 4.5 ps, cooled it to 1400 K in 9 ps and then to 100 K, and relaxed it. r²SCAN at 500 eV (PAW, Γ point, dipole correction) then relaxed it for up to 12 steps, towards 0.12 eV/Å. Atoms tagged 0 stayed where the potentials put them, and those tagged 2 moved as one body. The undoped stacks' and crystalline oxides' values were calculated beforehand in the DFT code, with the same PAW files. A threshold shift is the vacuum step of a blank, which is the same stack with a layer of HfO₂, less this stack's.", "check_against_measurements": "This method missed its check: for six elements, differences between mean shifts were 0.32 V off, where 0.25 was allowed and predicting no change gives 0.44. That supports a large change's direction, and not its size. The other quantities are unchecked. No measured shift was compared for Po. No measured shift was compared for Th.", "limits": "There is no silicon channel, gate metal or fixed charge, and the layer was put at the interface by hand. The potentials have no explicit long-range electrostatics. PET-MAD's energies favour large dipoles more than r²SCAN's do, so it probably exaggerates differences between layers. The slab's free faces can set its gap. The melt's height is fixed by an assumed volume for each oxide, which the added thickness mostly repeats.", "note": "This is one small glass. Its step scatters from glass to glass by 0.6 to 1.2 V, depending on the layer, so only the mean of many is a prediction. A state's shares are as the DFT code divides it among the atoms, and another division would give other shares.", "zero_of_the_shifts": "The blank only adds HfO₂ to HfO₂, which should shift nothing, yet its vacuum step lies 0.26 ± 0.05 V from that of the stack with no layer, for an unknown cause. So the zero of these shifts is unsure by about that much, and those from the blank were mostly more negative than the measured ones.", "threshold_shift_of_all_cells_V": {"mean": -0.834, "standard_error": 0.07, "cells": 127, "mean_from_the_stack_with_no_layer": -0.569}, "r2SCAN": {"vacuum_step_hafnia_less_silica_eV": -0.198, "slab_gap_eV": 2.928, "highest_filled_state_shares": {"Si": 0.0, "O": 0.95, "Hf": 0.05, "Th": 0.0, "Po": 0.0}, "lowest_empty_state_shares": {"Si": 0.02, "O": 0.47, "Hf": 0.03, "Th": 0.01, "Po": 0.48}, "threshold_shift_V": -1.198, "largest_force_left_eV_per_angstrom": 0.098, "dopants": {"Po": {"effective_coordination_number": 3.67, "oxygen_bond_angstrom": 2.072, "share_of_its_oxygens_on_Si": 0.62, "share_of_its_oxygens_on_Hf": 0.5}, "Th": {"effective_coordination_number": 6.63, "oxygen_bond_angstrom": 2.413, "share_of_its_oxygens_on_Si": 0.25, "share_of_its_oxygens_on_Hf": 0.86}}, "Si_O_Si_bridges": 38, "oxygens_on_one_Si": 20, "O_O_bonds": 0}, "structure_from_the_learned_potentials": {"cell_angstrom": [10.5, 10.5, 30.0], "elements": "Si O O Si O O O O O O O O O O Si O O O O Si O Si O Si O O O Si O O Si O Si Si O O O O O Si O O Si Si Si Si Si O O O O O O Si Si O O O Si Si Si Si O O O O O O Si Si O O O O Hf O O Hf Hf O O Hf O O O O O Hf Hf O O Hf Hf O O Hf O O O O O Hf O O O Hf Hf Hf O O Hf O O O Hf O O O O O O O O Hf O Hf Hf Hf Hf O O O O O O O O Hf Hf Hf Hf O O O O O Th O O O Po Po O O O O Th O O Po O Th O O Th O Po O", "tags": "100111110011010010000000101011011001100100010100000110010011110011111001221221222221111112221121211121212221121212221122112211212111221212221111111111111111111111111111", "positions_angstrom": [[6.222, 5.74, 9.921], [6.033, 1.217, 6.505], [3.886, 8.082, 8.821], [0.256, 2.279, 17.43], [1.043, 1.402, 12.195], [9.742, 7.937, 10.887], [10.333, 0.646, 9.741], [9.762, 5.052, 13.259], [4.447, 2.524, 8.231], [1.002, 2.716, 5.468], [0.446, 3.85, 17.6], [7.234, 4.641, 10.639], [8.086, 0.843, 8.191], [1.6, 7.478, 9.962], [3.244, 1.565, 8.761], [6.092, 9.52, 8.037], [9.236, 3.086, 11.904], [9.304, 9.105, 8.24], [6.905, 5.936, 6.233], [1.547, 9.244, 6.072], [5.449, 5.414, 8.484], [9.769, 4.477, 8.701], [0.288, 3.91, 7.6], [2.596, 6.413, 6.195], [5.478, 0.61, 15.34], [10.462, 9.365, 5.793], [8.046, 9.985, 10.434], [6.982, 0.121, 7.207], [9.224, 1.989, 16.917], [5.171, 6.121, 11.093], [2.14, 1.703, 6.083], [2.729, 1.422, 14.295], [4.243, 8.005, 14.339], [4.805, 9.402, 9.008], [7.857, 9.764, 6.139], [8.872, 3.187, 9.227], [4.429, 6.432, 13.997], [8.753, 5.523, 8.01], [1.642, 5.239, 5.597], [10.488, 1.3, 20.325], [5.622, 3.816, 6.332], [9.032, 7.354, 6.176], [8.516, 5.862, 6.446], [6.391, 9.966, 14.755], [4.952, 2.414, 6.681], [1.074, 0.632, 10.78], [9.152, 8.893, 6.604], [4.192, 6.049, 6.175], [2.104, 0.169, 5.531], [2.278, 7.878, 5.49], [9.487, 4.816, 5.585], [2.405, 1.486, 10.2], [1.343, 9.606, 11.225], [5.515, 5.344, 6.848], [2.284, 7.912, 8.572], [5.284, 9.45, 10.614], [2.138, 6.531, 7.75], [2.01, 1.713, 7.719], [8.996, 10.414, 9.165], [0.82, 8.06, 11.248], [10.414, 3.569, 12.972], [8.716, 3.956, 10.656], [3.814, 0.082, 8.599], [1.738, 9.137, 7.675], [9.959, 5.037, 10.234], [5.725, 8.431, 14.999], [3.008, 8.193, 15.316], [4.104, 8.87, 12.952], [4.998, 9.991, 12.159], [0.465, 4.179, 6.01], [3.65, 2.209, 5.733], [1.154, 7.319, 12.619], [7.225, 10.167, 24.466], [1.977, 3.156, 24.483], [7.788, 7.409, 15.689], [1.977, 10.161, 24.471], [4.42, 6.653, 24.532], [1.881, 8.78, 20.372], [5.849, 3.156, 22.992], [9.664, 3.16, 24.529], [7.224, 3.163, 24.459], [0.604, 10.161, 22.999], [9.666, 6.663, 24.523], [4.353, 0.929, 12.081], [4.001, 6.037, 17.138], [7.75, 3.159, 19.227], [6.092, 10.08, 20.837], [2.281, 4.775, 17.778], [7.414, 4.947, 20.246], [1.977, 6.663, 24.482], [4.42, 3.151, 24.527], [0.606, 3.162, 23.008], [9.928, 7.074, 19.107], [6.307, 5.25, 18.618], [9.99, 4.911, 22.714], [4.732, 9.894, 19.023], [2.013, 8.409, 22.519], [0.646, 10.385, 20.914], [0.757, 8.883, 18.695], [3.499, 10.056, 17.404], [7.261, 8.41, 22.514], [2.041, 8.501, 17.086], [9.988, 8.412, 22.708], [0.753, 7.06, 20.672], [2.016, 4.913, 22.526], [8.519, 8.411, 24.096], [3.269, 1.404, 24.104], [7.19, 8.272, 20.426], [1.247, 6.585, 17.602], [7.263, 4.919, 22.51], [6.95, 1.51, 20.08], [4.42, 10.153, 24.53], [3.343, 4.969, 19.525], [9.666, 10.161, 24.522], [8.516, 1.411, 24.093], [7.26, 1.412, 22.508], [3.635, 3.697, 10.977], [3.278, 10.436, 20.337], [9.988, 1.414, 22.709], [4.733, 1.404, 22.708], [4.953, 1.47, 18.991], [8.792, 7.871, 17.311], [4.738, 4.907, 22.717], [3.269, 8.403, 24.105], [5.776, 3.115, 20.904], [4.707, 6.392, 19.035], [8.516, 4.911, 24.096], [3.005, 2.372, 12.384], [5.85, 10.157, 22.997], [7.004, 0.204, 18.436], [0.726, 2.672, 20.803], [5.902, 6.539, 20.855], [2.013, 1.416, 22.52], [4.737, 8.405, 22.714], [7.801, 9.657, 15.493], [7.226, 6.662, 24.476], [6.538, 5.873, 15.909], [0.607, 6.662, 23.005], [5.855, 6.657, 23.002], [3.272, 4.904, 24.11], [4.724, 4.955, 15.515], [3.045, 3.942, 16.095], [5.714, 3.364, 16.266], [2.734, 2.714, 18.387], [3.355, 8.062, 19.169], [6.416, 10.011, 13.055], [7.93, 4.143, 17.078], [7.123, 7.132, 9.748], [1.323, 1.599, 16.379], [9.084, 5.744, 15.782], [7.817, 8.201, 11.365], [0.056, 6.5, 14.389], [8.916, 7.616, 13.95], [4.085, 3.959, 13.516], [0.381, 1.233, 18.7], [0.606, 9.47, 16.114], [9.014, 10.148, 17.718], [8.946, 5.324, 18.69], [10.288, 2.625, 14.296], [0.8, 0.788, 14.547], [5.919, 8.185, 18.828], [3.934, 1.768, 16.551], [8.879, 8.835, 19.611], [8.466, 6.648, 20.626], [3.348, 2.395, 20.407], [1.468, 3.858, 12.62], [3.5, 5.38, 12.086], [8.905, 1.022, 20.232]]}, "structure_after_r2SCAN": {"cell_angstrom": [10.5, 10.5, 30.0], "elements": "Si O O Si O O O O O O O O O O Si O O O O Si O Si O Si O O O Si O O Si O Si Si O O O O O Si O O Si Si Si Si Si O O O O O O Si Si O O O Si Si Si Si O O O O O O Si Si O O O O Hf O O Hf Hf O O Hf O O O O O Hf Hf O O Hf Hf O O Hf O O O O O Hf O O O Hf Hf Hf O O Hf O O O Hf O O O O O O O O Hf O Hf Hf Hf Hf O O O O O O O O Hf Hf Hf Hf O O O O O Th O O O Po Po O O O O Th O O Po O Th O O Th O Po O", "tags": "100111110011010010000000101011011001100100010100000110010011110011111001221221222221111112221121211121212221121212221122112211212111221212221111111111111111111111111111", "positions_angstrom": [[6.146, 5.841, 9.927], [6.033, 1.217, 6.505], [3.886, 8.082, 8.821], [-0.183, 2.641, 17.173], [0.915, 1.586, 12.057], [9.627, 7.897, 10.861], [10.331, 0.747, 9.599], [9.626, 5.337, 13.253], [4.447, 2.524, 8.231], [1.002, 2.716, 5.468], [-0.042, 4.23, 17.262], [7.179, 4.764, 10.626], [8.086, 0.843, 8.191], [1.57, 7.565, 9.969], [3.244, 1.565, 8.761], [6.092, 9.52, 8.037], [9.09, 3.285, 11.942], [9.304, 9.105, 8.24], [6.905, 5.936, 6.233], [1.547, 9.244, 6.072], [5.449, 5.414, 8.484], [9.769, 4.477, 8.701], [0.288, 3.91, 7.6], [2.596, 6.413, 6.195], [5.128, 0.992, 15.128], [10.462, 9.365, 5.793], [8.124, 10.075, 10.473], [6.982, 0.121, 7.207], [8.78, 2.332, 16.668], [5.055, 6.185, 11.069], [2.14, 1.703, 6.083], [2.483, 1.665, 14.192], [3.794, 8.373, 14.187], [4.805, 9.402, 9.008], [7.857, 9.764, 6.139], [8.812, 3.236, 9.238], [3.935, 6.793, 13.857], [8.753, 5.523, 8.01], [1.642, 5.239, 5.597], [9.906, 1.745, 20.096], [5.622, 3.816, 6.332], [9.032, 7.354, 6.176], [8.516, 5.862, 6.446], [5.999, 10.285, 14.642], [4.952, 2.414, 6.681], [0.998, 0.728, 10.71], [9.152, 8.893, 6.604], [4.192, 6.049, 6.175], [2.104, 0.169, 5.531], [2.278, 7.878, 5.49], [9.487, 4.816, 5.585], [2.374, 1.498, 10.157], [1.127, 9.703, 11.204], [5.515, 5.344, 6.848], [2.284, 7.912, 8.572], [5.258, 9.559, 10.587], [2.138, 6.531, 7.75], [2.01, 1.713, 7.719], [9.008, 10.437, 9.147], [0.699, 8.131, 11.223], [10.259, 3.857, 12.968], [8.64, 4.069, 10.635], [3.814, 0.082, 8.599], [1.738, 9.137, 7.675], [9.956, 5.071, 10.21], [5.264, 8.784, 14.902], [2.517, 8.663, 15.088], [3.796, 9.209, 12.775], [4.837, 10.23, 12.044], [0.465, 4.179, 6.01], [3.65, 2.209, 5.733], [1.045, 7.434, 12.607], [6.597, 10.62, 24.243], [1.349, 3.609, 24.26], [7.405, 7.76, 15.502], [1.349, 10.614, 24.248], [3.792, 7.106, 24.309], [1.259, 9.209, 20.157], [5.221, 3.609, 22.769], [9.036, 3.613, 24.306], [6.596, 3.617, 24.236], [-0.024, 10.615, 22.776], [9.038, 7.116, 24.3], [4.274, 1.201, 11.918], [3.562, 6.439, 16.885], [7.145, 3.565, 18.982], [5.479, 10.527, 20.618], [1.807, 5.166, 17.466], [6.792, 5.34, 20.052], [1.349, 7.116, 24.259], [3.792, 3.604, 24.304], [-0.022, 3.616, 22.785], [9.256, 7.483, 19.002], [5.778, 5.712, 18.401], [9.361, 5.364, 22.491], [4.119, 10.308, 18.856], [1.385, 8.862, 22.297], [0.021, 10.812, 20.678], [0.16, 9.212, 18.453], [3.03, 10.486, 17.16], [6.633, 8.864, 22.292], [1.57, 8.892, 16.902], [9.36, 8.865, 22.485], [0.151, 7.475, 20.476], [1.388, 5.367, 22.304], [7.891, 8.864, 23.874], [2.641, 1.857, 23.882], [6.558, 8.709, 20.231], [0.845, 6.965, 17.083], [6.635, 5.372, 22.287], [6.352, 1.933, 19.871], [3.792, 10.607, 24.307], [2.76, 5.426, 19.255], [9.038, 10.614, 24.299], [7.888, 1.864, 23.87], [6.632, 1.865, 22.285], [3.354, 3.873, 10.815], [2.641, 10.849, 20.122], [9.36, 1.868, 22.486], [4.105, 1.858, 22.485], [4.362, 1.879, 18.827], [8.243, 8.219, 17.192], [4.11, 5.36, 22.494], [2.641, 8.856, 23.882], [5.208, 3.591, 20.672], [4.154, 6.824, 18.803], [7.888, 5.364, 23.874], [2.83, 2.56, 12.28], [5.222, 10.61, 22.774], [6.447, 0.64, 18.224], [0.117, 3.127, 20.571], [5.271, 6.976, 20.634], [1.385, 1.869, 22.297], [4.108, 8.858, 22.491], [7.404, 9.963, 15.373], [6.598, 7.116, 24.253], [6.171, 6.222, 15.662], [-0.021, 7.115, 22.782], [5.227, 7.11, 22.779], [2.644, 5.358, 23.887], [4.341, 5.326, 15.324], [2.631, 4.316, 15.821], [5.305, 3.743, 16.14], [2.216, 3.148, 18.144], [2.729, 8.49, 18.9], [6.206, 10.205, 12.972], [7.497, 4.498, 16.92], [7.032, 7.233, 9.765], [0.948, 1.896, 16.236], [8.722, 6.159, 15.626], [7.75, 8.316, 11.36], [-0.238, 6.854, 14.394], [8.653, 7.96, 13.757], [3.914, 4.248, 13.35], [-0.13, 1.65, 18.495], [0.118, 9.849, 15.89], [8.464, 10.555, 17.568], [8.445, 5.668, 18.575], [10.112, 2.876, 14.242], [0.544, 1.03, 14.429], [5.306, 8.625, 18.627], [3.554, 2.158, 16.385], [8.263, 9.28, 19.463], [7.815, 7.08, 20.428], [2.74, 2.854, 20.184], [1.305, 4.076, 12.556], [3.26, 5.56, 11.903], [8.325, 1.485, 19.972]]}, "run_times": ["melt and quench of 2 cells with the learned potential PET-MAD, 64 runs (168 atoms): 4,283 to 6,099 s each on 4 vCPUs (AMD EPYC).", "r²SCAN relaxation, 128 runs (168 atoms): 510 to 3,477 s each on 16 vCPUs (AMD EPYC, Intel Xeon).", "HSE06 single point, 4 runs (168 atoms): 760 to 1,526 s each on 16 vCPUs (AMD EPYC, Intel Xeon)."]}